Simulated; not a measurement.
{"formula": "BaTe", "space_group": "P6_3/mmc", "property": "band gap", "method": {"name": "HSE06, without phonons or spin–orbit coupling, but for the values that name the coupling", "program": "dft", "known_error": "In our tests on 150 semiconductors to which it gave 1 to 4 eV, HSE06 missed the measured gap by 0.3 eV on average, and was up to about 1 eV too narrow in ionic ones."}, "notes": ["The change that spin–orbit coupling makes to the gap is from HSE06 made self-consistent with it.", "In our tests on 16 gaps under 4 eV, HSE06 with the coupling was 0.2 eV narrower than measured on average, and it can be 1 eV narrower in an ionic crystal."], "values": {"band_gap_eV": 2.01, "gap_type": "indirect", "valence_top_at": "Γ", "conduction_bottom_at": "M", "least_direct_gap_eV": 2.35, "least_direct_gap_at": "M", "band_gap_with_spin_orbit_eV": 1.9, "least_direct_gap_with_spin_orbit_eV": 2.21}, "structure": {"cell": {"a": 4.803, "c": 8.586}, "sites": [["Ba", "2c", "1/3", "2/3", 0.25], ["Te", "2a", 0, 0, 0]], "relaxed_in": "r²SCAN+rVV10", "starting_structure": "a calculated one from the Alexandria database"}, "ground_state": {"method": "r²SCAN+rVV10", "program": "dft", "energy_above_hull_meV_per_atom": 79, "band_gap_eV": 1.58, "band_gap_with_spin_orbit_eV": 1.49, "magnetic_order": "none"}, "notes_on_the_results": {"notes": ["The remaining notes are on the crystal's structure and ground state.", "The crystal lies 79 meV per atom above another structure of this formula, a measured one (COD 9008602) in space group Fm-3m."]}, "run_times": {"this_property": ["HSE06 single point with band energies (4 atoms, 75 k-points, bands at 1 k-point): 8 s on 16 vCPUs (AMD EPYC).", "HSE06 single point (4 atoms, 32 k-points): 7 s on 16 vCPUs (AMD EPYC).", "HSE06+SOC single point (4 atoms, 32 k-points): 20 s on 16 vCPUs (AMD EPYC).", "Together these used 9.3 vCPU-minutes."]}}